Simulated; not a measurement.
{"material": "amorphous SiO₂/largely crystalline HfO₂ with an oxide layer of Hg, at 10.9×10¹⁴ cations/cm²", "family": "thinner and thicker dipole layers between amorphous silica and largely crystalline hafnia", "design": {"dopant": "Hg", "codopant": null, "share": 50, "cations": 12}, "added_cations_1e14_per_cm2": {"Hg": 10.88}, "method": "Learned potentials made this structure. NEP89 quenched the two films, and PET-MAD relaxed them, and then, with every mass set to 25 u, melted the middle of the stack at 5000 K, held it at 3200 K for 4.5 ps, cooled it to 1400 K in 9 ps and then to 100 K, and relaxed it. r²SCAN at 500 eV (PAW, Γ point, dipole correction) then relaxed it for up to 12 steps, towards 0.12 eV/Å. Atoms tagged 0 stayed where the potentials put them, and those tagged 2 moved as one body. The undoped stacks' and crystalline oxides' values were calculated beforehand in the DFT code, with the same PAW files. A threshold shift is the vacuum step of a blank, which is the same stack with a layer of HfO₂, less this stack's. The blank's layer has as many cations as this one. What HSE06 adds to the blank is taken from a blank with eight. No cell was tested for whether bonds still join the silica to the hafnia.", "check_against_measurements": "At this dose the method failed its check. With La, Al and Y, mean shifts from the blank were 0.37 V off, where predicting no shift gives 0.29, though the three came out in the measured order. From the stack with no layer, which wasn't the check's zero, they were 0.20 V off. The measured values were interpolated or scaled from other doses, and the other elements and quantities are unchecked at this one. No measured shift was compared for Hg.", "limits": "There is no silicon channel, gate metal or fixed charge, and the layer was put at the interface by hand. The potentials have no explicit long-range electrostatics. PET-MAD's energies favour large dipoles more than r²SCAN's do, so it probably exaggerates differences between layers. The slab's free faces can set its gap. The melt's height is fixed by an assumed volume for each oxide, which the added thickness mostly repeats.", "note": "This is one small glass. Its step scatters from glass to glass by 0.6 to 1.2 V, depending on the layer, so only the mean of many is a prediction. A state's shares are as the DFT code divides it among the atoms, and another division would give other shares.", "zero_of_the_shifts": "The blank only adds HfO₂ to HfO₂, which should shift nothing, yet its vacuum step lies 0.41 ± 0.05 V from that of the stack with no layer, for an unknown cause. So the zero of these shifts is unsure by about that much, and those from the blank were mostly more negative than the measured ones.", "r2SCAN": {"vacuum_step_hafnia_less_silica_eV": -1.227, "slab_gap_eV": 0.216, "highest_filled_state_shares": {"Si": 0.02, "O": 0.92, "Hf": 0.01, "Hg": 0.06}, "lowest_empty_state_shares": {"Si": 0.0, "O": 0.73, "Hf": 0.02, "Hg": 0.25}, "threshold_shift_V": -0.527, "largest_force_left_eV_per_angstrom": 0.422, "dopants": {"Hg": {"effective_coordination_number": 2.79, "oxygen_bond_angstrom": 2.136, "share_of_its_oxygens_on_Si": 0.48, "share_of_its_oxygens_on_Hf": 0.59}}, "Si_O_Si_bridges": 40, "oxygens_on_one_Si": 17, "O_O_bonds": 0}, "structure_from_the_learned_potentials": {"cell_angstrom": [10.5, 10.5, 30.0], "elements": "Si O O O O O O O O O Si O Si O O Si Si Si O O O O Si O O O O O Si O O Si O O O Si Si O O O O O O O O Si O Si O O Si Si Si O Si Si Si Si O O Si O O Si O O O Si O O Si O O O Hf Hf Hf O O Hf Hf O O O O Hf O O O Hf O O Hf O O O Hf O O Hf Hf Hf O Hf O O O O Hf O Hf O O O Hf Hf O O O O Hf O Hf O Hf O O O O Hf O O O O O O O Hf O O O O Hf Hf O Hg O O Hg O Hg O Hg Hg Hg Hg O Hg Hg O O Hg O O Hg O O Hg", "tags": "101111111000101100001001001001001111110001001000101111111000110011000111211211111111222211121212121221211221222221112122212122121222112111211222111111111111111111111111", "positions_angstrom": [[7.798, 1.855, 13.374], [1.604, 3.578, 8.507], [9.074, 1.478, 9.629], [7.668, 3.424, 10.717], [8.064, 2.312, 14.905], [8.072, 9.629, 9.626], [5.752, 6.789, 16.34], [5.878, 4.628, 10.005], [5.064, 9.195, 10.601], [5.848, 6.997, 8.87], [1.526, 3.075, 6.974], [8.261, 9.441, 5.243], [9.017, 2.586, 10.814], [1.726, 1.472, 6.909], [8.836, 8.363, 11.874], [8.502, 8.708, 16.475], [8.939, 3.014, 5.889], [4.393, 4.19, 6.916], [9.164, 0.213, 7.366], [5.529, 4.785, 5.858], [2.221, 2.4, 10.828], [5.599, 0.946, 6.072], [9.341, 0.075, 5.748], [0.16, 2.655, 15.366], [7.541, 5.536, 7.427], [2.897, 3.779, 6.31], [4.606, 3.322, 11.589], [0.413, 10.182, 5.486], [8.28, 0.438, 8.686], [2.099, 7.127, 12.138], [4.138, 5.215, 8.149], [7.196, 8.347, 5.875], [1.824, 4.998, 10.65], [6.324, 5.289, 12.375], [8.404, 7.333, 17.303], [1.305, 1.908, 14.536], [1.482, 8.887, 9.242], [6.616, 2.813, 12.833], [1.435, 9.415, 7.726], [3.192, 10.084, 5.838], [8.231, 4.339, 5.186], [10.32, 3.484, 10.535], [5.116, 2.912, 7.612], [6.744, 0.899, 8.401], [8.48, 7.048, 9.575], [7.1, 5.345, 5.868], [7.702, 2.66, 6.913], [7.386, 6.855, 8.371], [2.61, 9.784, 9.974], [7.171, 6.848, 5.187], [1.366, 3.555, 10.111], [4.98, 5.752, 9.406], [3.726, 1.998, 11.311], [9.078, 1.992, 12.331], [4.182, 10.178, 9.659], [8.996, 8.456, 10.277], [5.596, 8.296, 15.742], [1.708, 10.411, 6.47], [7.702, 8.119, 7.404], [9.097, 1.572, 5.097], [6.217, 3.837, 11.474], [4.028, 6.381, 10.595], [4.488, 10.1, 8.067], [6.295, 1.896, 7.21], [0.019, 8.927, 9.906], [2.151, 3.006, 13.664], [5.653, 8.899, 5.893], [4.717, 10.113, 6.458], [10.487, 3.394, 6.4], [4.388, 1.234, 10.024], [2.379, 6.483, 10.688], [1.926, 7.326, 9.386], [4.626, 6.028, 24.902], [0.904, 6.089, 21.319], [2.734, 10.18, 16.737], [6.064, 9.531, 23.376], [10.26, 2.413, 19.599], [3.393, 2.644, 20.41], [9.739, 2.92, 17.771], [0.02, 9.542, 19.248], [2.466, 7.732, 20.803], [6.157, 2.529, 21.291], [1.142, 9.432, 17.53], [9.682, 5.436, 14.449], [2.184, 6.03, 24.851], [0.814, 2.53, 23.371], [9.876, 9.53, 24.902], [4.95, 0.781, 23.085], [0.752, 0.653, 13.674], [9.992, 4.392, 16.208], [1.056, 9.566, 21.165], [10.199, 7.78, 23.088], [7.442, 0.966, 20.684], [4.951, 7.779, 23.089], [7.912, 4.704, 16.568], [10.2, 4.281, 23.086], [10.307, 6.174, 19.494], [2.184, 2.531, 24.844], [6.536, 0.916, 18.967], [8.73, 4.279, 24.48], [6.067, 2.53, 23.381], [7.044, 4.263, 20.642], [9.876, 6.03, 24.902], [7.402, 7.696, 20.695], [1.197, 7.681, 19.274], [4.95, 4.279, 23.088], [2.226, 0.778, 22.889], [9.267, 8.05, 20.05], [0.815, 6.031, 23.376], [2.184, 9.534, 24.849], [3.478, 4.278, 24.477], [7.435, 2.533, 24.858], [7.478, 4.276, 22.895], [10.466, 5.77, 17.594], [2.328, 4.303, 20.813], [6.953, 6.056, 17.776], [7.478, 0.786, 22.896], [1.035, 2.436, 21.315], [7.477, 7.78, 22.894], [4.625, 9.529, 24.9], [3.478, 0.778, 24.474], [8.289, 5.686, 19.665], [6.064, 6.029, 23.378], [7.019, 9.086, 15.912], [3.479, 7.778, 24.478], [7.435, 9.534, 24.849], [9.272, 0.518, 20.023], [2.228, 4.282, 22.89], [1.12, 0.886, 19.192], [8.729, 7.78, 24.478], [9.878, 2.529, 24.9], [10.199, 0.78, 23.084], [9.574, 8.663, 15.274], [6.681, 9.545, 21.204], [4.625, 2.528, 24.903], [3.377, 5.973, 20.491], [3.63, 0.67, 18.446], [2.517, 0.767, 20.597], [7.435, 6.031, 24.851], [0.773, 4.274, 19.553], [6.347, 6.046, 21.347], [2.227, 7.78, 22.894], [0.815, 9.53, 23.374], [8.73, 0.78, 24.479], [4.533, 9.182, 16.608], [0.786, 7.426, 16.085], [2.297, 8.904, 15.141], [7.455, 0.261, 13.388], [8.984, 1.15, 16.471], [6.286, 7.604, 19.068], [6.242, 3.692, 15.682], [8.544, 2.906, 20.524], [4.937, 7.028, 12.616], [8.036, 5.472, 13.435], [5.235, 9.554, 18.88], [9.871, 9.713, 13.098], [3.544, 9.433, 20.556], [2.947, 9.936, 13.518], [3.971, 3.247, 14.631], [2.396, 1.28, 15.633], [6.068, 4.358, 18.854], [6.255, 10.04, 11.976], [1.448, 5.263, 15.62], [5.172, 8.354, 14.155], [4.907, 2.486, 18.631], [3.892, 0.954, 12.534], [8.987, 9.836, 17.598], [1.628, 5.834, 13.698]]}, "structure_after_r2SCAN": {"cell_angstrom": [10.5, 10.5, 30.0], "elements": "Si O O O O O O O O O Si O Si O O Si Si Si O O O O Si O O O O O Si O O Si O O O Si Si O O O O O O O O Si O Si O O Si Si Si O Si Si Si Si O O Si O O Si O O O Si O O Si O O O Hf Hf Hf O O Hf Hf O O O O Hf O O O Hf O O Hf O O O Hf O O Hf Hf Hf O Hf O O O O Hf O Hf O O O Hf Hf O O O O Hf O Hf O Hf O O O O Hf O O O O O O O Hf O O O O Hf Hf O Hg O O Hg O Hg O Hg Hg Hg Hg O Hg Hg O O Hg O O Hg O O Hg", "tags": "101111111000101100001001001001001111110001001000101111111000110011000111211211111111222211121212121221211221222221112122212122121222112111211222111111111111111111111111", "positions_angstrom": [[7.867, 1.974, 13.317], [1.604, 3.578, 8.507], [9.111, 1.484, 9.598], [7.625, 3.376, 10.623], [8.217, 2.51, 14.819], [8.104, 9.637, 9.64], [5.584, 6.996, 16.188], [5.803, 4.582, 9.964], [5.124, 9.262, 10.604], [5.848, 6.997, 8.87], [1.526, 3.075, 6.974], [8.261, 9.441, 5.243], [9.027, 2.625, 10.73], [1.726, 1.472, 6.909], [8.813, 8.348, 11.878], [8.468, 8.738, 16.275], [8.939, 3.014, 5.889], [4.393, 4.19, 6.916], [9.164, 0.213, 7.366], [5.529, 4.785, 5.858], [2.173, 2.434, 10.831], [5.599, 0.946, 6.072], [9.341, 0.075, 5.748], [0.339, 2.848, 15.405], [7.541, 5.536, 7.427], [2.897, 3.779, 6.31], [4.607, 3.272, 11.627], [0.413, 10.182, 5.486], [8.28, 0.438, 8.686], [2.004, 7.31, 11.974], [4.138, 5.215, 8.149], [7.196, 8.347, 5.875], [1.836, 5.04, 10.665], [6.403, 5.339, 12.235], [8.291, 7.459, 17.231], [1.348, 2.02, 14.476], [1.498, 8.86, 9.222], [6.67, 2.924, 12.809], [1.435, 9.415, 7.726], [3.192, 10.084, 5.838], [8.231, 4.339, 5.186], [10.29, 3.58, 10.472], [5.116, 2.912, 7.612], [6.744, 0.899, 8.401], [8.469, 7.039, 9.588], [7.1, 5.345, 5.868], [7.702, 2.66, 6.913], [7.386, 6.855, 8.371], [2.628, 9.735, 9.987], [7.171, 6.848, 5.187], [1.356, 3.611, 10.102], [4.957, 5.77, 9.402], [3.662, 1.987, 11.314], [9.126, 2.072, 12.266], [4.182, 10.182, 9.654], [9.008, 8.444, 10.274], [5.512, 8.502, 15.576], [1.708, 10.411, 6.47], [7.702, 8.119, 7.404], [9.097, 1.572, 5.097], [6.195, 3.816, 11.39], [4.04, 6.409, 10.599], [4.488, 10.1, 8.067], [6.295, 1.896, 7.21], [0.045, 8.866, 9.921], [2.16, 3.083, 13.555], [5.653, 8.899, 5.893], [4.717, 10.113, 6.458], [10.487, 3.394, 6.4], [4.332, 1.246, 10.026], [2.411, 6.525, 10.616], [1.967, 7.303, 9.273], [4.426, 6.208, 24.73], [0.669, 6.268, 21.131], [2.743, 10.375, 16.746], [5.864, 9.711, 23.203], [10.066, 2.564, 19.412], [3.179, 2.828, 20.209], [9.486, 3.102, 17.604], [-0.184, 9.696, 19.116], [2.27, 7.911, 20.656], [5.971, 2.712, 21.095], [1.038, 9.49, 17.3], [9.806, 5.362, 14.231], [1.984, 6.21, 24.678], [0.614, 2.71, 23.198], [9.676, 9.71, 24.729], [4.75, 0.961, 22.912], [0.731, 0.692, 13.741], [9.9, 4.491, 16.08], [0.853, 9.754, 20.98], [9.998, 7.96, 22.915], [7.272, 1.156, 20.537], [4.751, 7.959, 22.916], [7.867, 4.953, 16.381], [10.0, 4.461, 22.914], [10.123, 6.356, 19.363], [1.984, 2.71, 24.671], [6.401, 1.1, 18.791], [8.53, 4.459, 24.307], [5.867, 2.71, 23.208], [6.894, 4.436, 20.503], [9.676, 6.21, 24.729], [7.221, 7.859, 20.559], [1.003, 7.862, 19.109], [4.75, 4.459, 22.915], [2.025, 0.958, 22.716], [9.098, 8.218, 19.934], [0.615, 6.211, 23.203], [1.984, 9.714, 24.676], [3.278, 4.458, 24.304], [7.235, 2.713, 24.685], [7.278, 4.456, 22.722], [10.5, 6.053, 17.364], [2.113, 4.466, 20.638], [6.782, 6.231, 17.622], [7.277, 0.965, 22.723], [0.829, 2.59, 21.103], [7.277, 7.96, 22.722], [4.425, 9.709, 24.727], [3.278, 0.958, 24.301], [8.134, 5.856, 19.51], [5.864, 6.209, 23.205], [7.011, 9.132, 15.622], [3.279, 7.958, 24.305], [7.234, 9.713, 24.676], [9.091, 0.676, 19.836], [2.028, 4.462, 22.717], [0.945, 1.002, 18.944], [8.529, 7.959, 24.306], [9.678, 2.708, 24.727], [9.998, 0.959, 22.911], [9.596, 8.57, 15.161], [6.493, 9.718, 21.018], [4.425, 2.707, 24.73], [3.138, 6.143, 20.318], [3.479, 0.842, 18.379], [2.312, 0.942, 20.445], [7.235, 6.211, 24.678], [0.55, 4.458, 19.352], [6.158, 6.216, 21.165], [2.027, 7.96, 22.721], [0.615, 9.71, 23.202], [8.53, 0.959, 24.306], [4.545, 9.518, 16.405], [1.039, 7.522, 16.307], [2.322, 8.702, 15.235], [7.478, 0.396, 13.385], [8.754, 1.211, 16.359], [6.126, 7.759, 18.899], [6.222, 3.858, 15.568], [8.387, 3.058, 20.38], [5.278, 7.014, 12.737], [8.182, 5.448, 13.193], [5.161, 9.741, 18.825], [9.803, 9.728, 13.128], [3.339, 9.591, 20.384], [2.74, 9.829, 13.414], [4.017, 3.314, 14.456], [2.476, 1.324, 15.507], [5.948, 4.542, 18.68], [6.28, 10.164, 11.956], [1.468, 5.615, 15.533], [4.933, 8.524, 14.014], [4.774, 2.696, 18.476], [3.759, 0.922, 12.536], [8.885, 9.923, 17.392], [1.604, 6.144, 13.577]]}, "run_times": ["melt and quench of 2 cells with the learned potential PET-MAD, 64 runs (168 atoms): 2,185 to 7,542 s each on 4 vCPUs (AMD EPYC, Intel Xeon).", "r²SCAN relaxation, 117 runs (168 atoms): 182 to 1,627 s each on 16 vCPUs (AMD EPYC, Intel Xeon).", "HSE06 single point, 3 runs (168 atoms): 560 to 1,955 s each on 16 vCPUs (AMD EPYC, Intel Xeon)."]}